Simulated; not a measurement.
{"formula": "CsSb4O6Cl", "space_group": "P6/mmm", "property": "refractive index and optical absorption", "method": {"name": "r²SCAN+rVV10 by independent particles, moved to HSE06's gap, without excitons, local fields, phonons or spin–orbit coupling", "program": "dft", "known_error": "In our tests on 54 crystals with direct gaps over 1.2 eV, it missed the refractive index measured below the gap by 3% on average, while Abbe numbers were about a quarter too high, and absorption near the edge was often only half the measured."}, "notes": ["Local fields would lower the index and the absorption most for light polarised perpendicular to its layers. In our tests on four layered semiconductors, that index less the one within the layers was 0.2 to 0.6 too high, so a large birefringence may be half the real one, and a small one many times too small or of the wrong sign. If p, d or f levels of Sb form a band edge, spin–orbit coupling mixes them, which can brighten a weak or forbidden transition, though not one that parity forbids.", "The onsets share the error of HSE06's gap. In our tests on 31 oxides and halides of Zn, Cd, Ga, In, Ge, Sn or Sb, HSE06's gap was nearly always narrower than the measured one, by 0.55 eV on average.", "The remaining notes are on the crystal's structure and ground state.", "The gap in r²SCAN+rVV10 is typically 20 to 30% too narrow, by our tests."], "values": {"refractive_index_at_long_wavelengths": 1.92, "electronic_permittivity": 3.68, "refractive_index_at_589_nm": 1.98, "refractive_index_at_589_nm_by_polarisation": {"across c": 2.03, "along c": 1.88}, "birefringence_at_long_wavelengths": 0.127, "birefringence_at_589_nm": 0.149, "abbe_number": 21, "onset_of_direct_absorption_at_1_per_μm_eV": 4.27, "onset_above_band_gap_eV": 0.34, "onset_of_direct_absorption_at_10_per_μm_eV": 4.33, "direct_absorption_at_589_nm_per_μm": 0, "efficiency_of_an_ideal_solar_cell_0.5_μm_thick_by_direct_absorption_percent": 0.0}, "structure": {"cell": {"a": 5.733, "c": 9.543}, "sites": [["Cs", "1a", 0, 0, 0], ["Sb", "4h", "1/3", "2/3", 0.2958], ["O", "6i", 0.5, 0, 0.1842], ["Cl", "1b", 0, 0, 0.5]], "relaxed_in": "r²SCAN+rVV10", "starting_structure": "a calculated one from the Alexandria database"}, "ground_state": {"method": "r²SCAN+rVV10", "program": "dft", "energy_above_hull_meV_per_atom": 76, "magnetic_order": "none"}, "notes_on_the_results": {"notes": ["Every transition is moved up by 0.66 eV, which makes the least direct gap 4.03 eV, as in HSE06. The band gap in HSE06 is 3.93 eV, and without phonons nothing is absorbed between the two.", "The transition across r²SCAN+rVV10's least direct gap, at K, is forbidden or nearly so: its Kane energy 2|p|²/m is under 0.01 eV. The first transition at that point whose mean Kane energy is 1 eV or more lies 0.37 eV higher.", "The polarisations' onsets lie close together: their spread, from where one reaches 1 per μm to where all do, is 0.01 eV.", "Up to 11 eV, the mean ε₂, smoothed by 0.1 eV, has 5 peaks, of which the lowest in energy and the most prominent are 2.2 at 4.5 eV, 4.9 at 5.6 eV, 5.9 at 6.1 eV and 4.0 at 7.6 eV."]}, "run_times": {"this_property": ["HSE06 single point with band energies (12 atoms, 32 k-points, bands at 3 k-points): 19 s on 16 vCPUs (Intel Xeon).", "r²SCAN+rVV10 single point with independent-particle optics (12 atoms, 75 k-points, 107 bands, k·p interpolation between the k-points): 37 s on 4 vCPUs (Intel Xeon).", "r²SCAN+rVV10 single point with independent-particle optics (12 atoms, 75 k-points, 1 k-point for the optics, 24 empty bands): 25 s on 4 vCPUs (Intel Xeon).", "Together these used 9.2 vCPU-minutes."]}}